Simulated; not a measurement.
{"material": "amorphous Si₅₅H₃₃C₁₂ at 1.803 g/cm³", "family": "covalent amorphous films", "design": {"base": "Si", "second": "H", "second_percent": 33, "third": "C", "third_percent": 12, "fourth": null, "fourth_percent": 0, "packing": 82}, "nominal_atomic_percent": {"C": 12.0, "H": 33.0, "Si": 55.0}, "method": "Learned potentials (NEPs) cooled 6 melts of about 130 atoms (starting temperature 2800 to 3400 K) at 6.3 to 26 K/ps, at the design's density. Of several coolings of each, the amorphous one of lowest energy was annealed by the learned potential PET-MAD. The amorphous ones were 6 from NEP89. r²SCAN+rVV10 then relaxed each glass's atoms at 0 K. Springs hindered gas molecules from forming while it was hot, and where there is Si they also hinder any O from bonding to C or H. The density is an input. So fast a quench leaves far more dangling bonds than a real film has, and the composition may really crystallise or unmix. VASP then calculated the cells in r²SCAN+rVV10 at one k-point, without spin. A cell counts as relaxed if no force is over 0.15 eV/Å. A learned potential proposes how the ions follow a strain or a field, and directions in which it slides are pinned. That can leave one cell's modulus a fifth too high. The moduli are Voigt's averages, an upper bound. Neighbours are counted within 0.4 Å of the sum of their covalent radii but not across four-membered rings, and their means are over the atoms other than hydrogen. The mean bond length averages each kind of bond's median, and leaves out bonds to hydrogen. The formation energy is from the elements' crystals and molecules, whose runs had their own cutoff and k-meshes, with no correction. The electrons' responses are plain r²SCAN's. The spectrum is of independent electrons on a finer mesh, with the empty bands raised by HSE06's shift. The index is at 633 nm, from ε∞ in a finite field, with that spectrum's dispersion. A defect's absorption can pull a cell's index below √ε∞.", "check_against_measurements": {"summary": "Against measurements on deposited films, at their measured densities, this method's mean error, and its root-mean-square error in a change, were: Young's modulus 15% high and 31% (9 cases, and 4 with no value); index 31% high and 76% (10 cases, and 7 with no value); dielectric constant κ 4% low and 23% (13 cases, and 1 with no value). Over amorphous materials of all sorts, they were 1% high and 2% for 50 bond lengths, and 1% high and 13% for 53 coordination numbers. The index did no better than predicting no change. No formation energy or thermal conductivity was compared.", "properties": {"Young's modulus": {"bar": "missed, with an error in a change of 31%, against a bar of 22% and 143% for predicting no change", "least_change_taken_as_resolved": "37%"}, "dielectric constant κ": {"bar": "missed, with an error in a change of 23%, against a bar of 15% and 40% for predicting no change", "least_change_taken_as_resolved": "27%"}, "mean bond length": {"bar": "missed, with an error in a change of 2.7% among films, against a bar of 2% and 22% for predicting no change", "least_change_taken_as_resolved": "4%"}, "mean coordination number": {"bar": "missed, with an error in a change of 13% (15% among films), against a bar of 10% and 69% for predicting no change", "least_change_taken_as_resolved": "17%"}}, "failed": {"refractive index": "an error in a change of 76%, against a bar of 3.5% and 18% for predicting no change"}}, "caution": "Some of these results are doubtful; see the notes after them.", "density_g_per_cm3": {"mean": 1.803, "standard_error": 0.0, "cells": 6}, "youngs_modulus_gpa": {"mean": 57.184, "standard_error": 2.201, "cells": 6}, "mean_coordination": {"mean": 3.908, "standard_error": 0.013, "cells": 6}, "mean_bond_length_angstrom": {"mean": 2.293, "standard_error": 0.005, "cells": 6}, "formation_energy_ev_per_atom": {"mean": 0.159, "standard_error": 0.007, "cells": 6}, "pressure_gpa": {"mean": -1.466, "standard_error": 0.3, "cells": 6}, "reuss_lower_bound_on_youngs_modulus_gpa": 43.669, "neighbours": {"C": {"C": {"number": 0.809, "median_distance_angstrom": 1.519}, "H": {"number": 2.032, "median_distance_angstrom": 1.095}, "Si": {"number": 0.883, "median_distance_angstrom": 1.897}}, "H": {"C": {"number": 0.74, "median_distance_angstrom": 1.095}, "Si": {"number": 0.26, "median_distance_angstrom": 1.493}}, "Si": {"C": {"number": 0.193, "median_distance_angstrom": 1.897}, "H": {"number": 0.156, "median_distance_angstrom": 1.493}, "Si": {"number": 3.6, "median_distance_angstrom": 2.374}}}, "notes_on_the_results": {"known_limit": "A later test found that the cells of amorphous Si₅₅H₃₃C₁₂ at 1.803 g/cm³ (a packing of 82) have partly unmixed. On average, Si is 95% of the atoms in a cell's richer half and 26% in the other, where a random mix would give about 62% and 48%. The means over the cells may therefore depend on their size, and needn't be a uniform film's. ", "remarks": ["Cell 1 gave no response to a field. Its gap in r²SCAN is under 0.25 eV, which is too narrow for a finite field.", "Cell 2 gave no response to a field. Its gap in r²SCAN is under 0.25 eV, which is too narrow for a finite field.", "Cell 3 gave no response to a field. Its gap in r²SCAN is under 0.25 eV, which is too narrow for a finite field.", "Cell 4 gave no response to a field. Its ε∞ was very uneven or far too large, as a level in the gap can make it, and is left out.", "The cells together hold free molecules, which a real film might lose: 5 C2H6, 8 CH4.", "HSE06's highest filled and lowest empty levels at Γ, which may be a defect's, lie 0.30, 0.27, 0.15, 0.69 eV apart in the cells. It puts the six levels on each side of the gap 0.34 eV further apart, on average, than r²SCAN does."]}, "run_times": ["melt and quenches on learned NEPs in LAMMPS, and an anneal on PET-MAD-S 1.6, 6 runs (127 to 133 atoms): 5,461 to 6,520 s each on 4 vCPUs (AMD EPYC).", "r²SCAN+rVV10 relaxation in VASP, 6 runs (127 to 133 atoms): 560 to 2,301 s each on 16 vCPUs (AMD EPYC, Intel Xeon).", "r²SCAN response to a field in VASP, with no result, 3 runs: 75 to 118 s each on 16 vCPUs (AMD EPYC, Intel Xeon).", "r²SCAN+rVV10 elastic constants in VASP, 6 runs (127 to 133 atoms): 849 to 2,560 s each on 16 vCPUs (AMD EPYC, Intel Xeon).", "HSE06 levels in VASP, 4 runs (127 to 133 atoms): 121 to 792 s each on 16 vCPUs (AMD EPYC).", "r²SCAN optical spectrum in VASP, 4 runs (127 to 133 atoms): 555 to 1,200 s each on 16 vCPUs (AMD EPYC, Intel Xeon).", "r²SCAN response to a field in VASP (127 atoms): 2,086 s on 16 vCPUs (AMD EPYC).", "r²SCAN+rVV10 force constants in VASP (127 atoms): 851 s on 16 vCPUs (AMD EPYC)."]}